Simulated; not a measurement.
{"formula": "La2Pd4InGa3", "space_group": "P-4m2", "property": "surface energy and work function", "of": {"face": "(1 0 0)", "terminations": ["LaPd2Ga2, with LaPd2InGa at 2.22 Å beneath it as cut", "LaPd2InGa, with LaPd2Ga2 at 2.22 Å beneath it as cut"]}, "method": {"name": "r²SCAN on a slab", "program": "dft", "known_error": "In our r²SCAN tests, work functions were 0.2 eV too low on average and up to 0.7 (37 faces of 16 crystals), and five elements' mean surface energies within 21% of measurement; compounds' are untested."}, "notes": ["The surface stress is rough: in our test on one face of a metal, it went from 0.8 to 1.9 N/m with the mesh and the thickness.", "The cut breaks 13.1 La–Pd (3.34 to 3.36 Å), 10.9 La–Ga (3.40 to 3.46 Å), 6.5 Pd–Ga (2.53 to 2.67 Å), 4.4 In–Ga (3.15 Å), 2.2 La–In (3.46 Å) and 2.2 Pd–In (2.67 Å) bonds per nm², for the two new faces together.", "The slab's two sides differ, so its energy and stress are their means, and any pair of numbers is in the order of the terminations.", "The slab is bare and stoichiometric. A learned potential (PET-OMat) chose its cut and starting positions, from which r²SCAN relaxed it, with its middle held. A reconstruction may have been missed, and no other thickness was tried."], "structure": {"cell": {"a": 4.45, "c": 10.295}, "sites": [["La", "2g", 0, 0.5, 0.2424], ["Pd", "1a", 0, 0, 0], ["Pd", "1b", 0.5, 0.5, 0], ["Pd", "2g", 0, 0.5, 0.6425], ["In", "1c", 0.5, 0.5, 0.5], ["Ga", "1d", 0, 0, 0.5], ["Ga", "2g", 0, 0.5, 0.8831]], "relaxed_in": "r²SCAN", "starting_structure": "a calculated one from the Alexandria database", "slab": {"atoms": 30, "thickness_A": 13.3, "surface_cell": {"a": 4.45, "b": 10.29, "gamma": 90.0}}}, "values": {"mean_surface_energy_J_per_m2": 1.09, "work_function_eV": [3.88, 3.96], "mean_tensile_surface_stress_averaged_over_directions_N_per_m": 0.9, "outer_atoms_move_out_from_slab_middle_A": [{"La": -0.26, "Pd": {"least": -0.22, "greatest": 0.03}, "Ga": {"least": -0.04, "greatest": 0.14}}, {"La": -0.29, "Pd": -0.23, "In": 0.23, "Ga": 0.11}]}, "ground_state": {"method": "r²SCAN", "program": "dft", "energy_above_hull_meV_per_atom": 12, "magnetic_order": "none"}, "run_times": {"this_property": ["The learned potential PET-OMat, first guess at the structure, which DFT may not use (10 atoms): 9 s on 4 vCPUs (Intel Xeon).", "The learned potential PET-OMat, screening and relaxations of candidate slabs, 3 runs (at most 112 atoms): from 32 s (1 face) to 4.2 min (13 faces) on 16 vCPUs, summing to 5.3 min.", "r²SCAN relaxation in a fixed cell, 4 runs (cell with vacuum): from 59 s (30 atoms, 36 k-points, 5 steps) to 2.1 min (40 atoms, 18 k-points, 8 steps) on 16 vCPUs (Intel Xeon), summing to 6.2 min.", "r²SCAN single point, 8 runs: from 31 s (10 atoms, 1,183 k-points) to 1.7 min (40 atoms, 91 k-points, cell with vacuum) on 16 vCPUs, summing to 8.0 min.", "Together these used 5.2 vCPU-hours.", "These runs were for 4 cuts of its faces together."]}}